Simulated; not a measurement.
{"property": "binding of a point defect to a dislocation", "host": "AlAs", "host_structure": "zinc-blende", "dislocation": "90° Shockley partial", "burgers_vector": "1/6⟨112⟩, 2.32 Å long", "line": "⟨110⟩", "glide_plane": "{111}", "core": "As core", "form": "glide set, with the double-period reconstruction", "defect": "interstitial Li", "series": ["Interstitials at the 90° Shockley partial (As core; double period) in AlAs, by defect", "Interstitial Li at the dislocations of AlAs, by dislocation"], "definition": "The defect's energy in the perfect crystal less that at its best place found at the core, each over the same cell without it, so that a positive value means attraction. The defect is defined by the atoms added and removed, and may take any shape. The main value has the Fermi level at the middle of each method's own gap, and on each side the charge that HSE06 makes stable there, among those found. The cores' own bands keep their filling.", "cell": "A periodic cell of 576 atoms, 16.1 Å long along the line, has two straight dislocations of opposite sign, joined by a ribbon of intrinsic stacking fault. Each lies 20 Å from the nearest other, and the cell was strained to cancel its mean stress, except along the line. The two cores are chemically unlike, and can carry opposite charges, which shifts each one's electrostatic potential. One dislocation takes the defect.", "method": "Plane-wave PAW DFT in our DFT code, at 0 K, with no vibrations or spin–orbit coupling. Every run has a cutoff of 330 eV (the middle of its fade, and below the program's default for many elements), with our DFT code's larger frozen core for As, and Gaussian smearing of 0.01 eV. r²SCAN relaxed the structures, at its own lattice. The values in HSE06 and a dielectric-dependent r²SCAN hybrid (12.1% exact exchange, which is 1/ε∞ in r²SCAN) are single points on those. Each supercell's energy follows our DFT code's search for lower electronic states, magnetic ones included. The reference is a perfect supercell of 576 atoms with the same length along the line. Forces are under 0.02 eV/Å, at the k-point (¼, ¼, ¼). Charged cells have Kumagai and Oba's correction, with r²SCAN's static permittivity (a mean of 10.3), and the two cells are aligned by the potential at the atoms farthest from the cores. A charge counts only where our own test finds its carriers bound to the defect, and not spread through the cell or along a core. A carrier that only a hybrid's own relaxation would trap is missed.", "search": "At the core the learned potential PET-MAD made 96 relaxations, from unlike hollows and other places and from random leaps. At each charge of the main search another learned potential relaxed 76 starts. In 192 more in all, the interstitial had changed places with a near atom. DFT relaxed 49 structures: the lowest of those, and at other charges its own lowest and some with a bond opened, and some for their likeness to the crystal's best, and some in or beside the form in which the clean core traps a pair of carriers, and some from forms that were found for like defects or in other cells. The perfect crystal was searched likewise, with 6 in DFT.", "known_errors": "This kind of calculation missed its small check against measurements. In Si, r²SCAN binds neutral O 44% and neutral B 90% more strongly than measured, and neutral Au 53% more weakly, though measurements average over sites. A weaker check of sites, mostly against images of nitride alloys, passed with 9 of 10: in eight cases in GaN, AlN and diamond (four from one experiment) r²SCAN puts the solute on the observed side of the core, as its size alone would, and in GaN it picks the dislocation that gathers more Al, but not the one that gathers more Mg. Binding energies in other hosts, and the charge levels, are unchecked. In 15 repeats, a cell with 1.8 times the atoms changed r²SCAN's binding by 0.025 eV (3%) on average, and by up to 0.08 eV (20%) for a charged dopant in GaAs. In 5, a longer line changed it by 0.016 eV (1%) on average. In 29 random cases, two searches from different seeds, one twice as wide and neither with exchanges of atoms, gave main values within 0.05 eV in 25. For a vacancy and an interstitial in SiC they differed by 0.6 and 0.7 eV (19 and 66%). In 6 cases the energy at some charge differed by over 0.1 eV, so the other charges and the levels are less sure. On 67 bindings in 14 semiconductors, r²SCAN in VASP differed by 0.024 eV (2%) on average, and at most by 0.18 eV (43%), for Cu in InP. That leaves out five in which VASP ended in another spin state, and those in which it gave no value. In 58 tests of r²SCAN, PBEsol and RPBE on small cells, these settings gave forces within 0.5% of those at 600 eV with the default cores.", "doubts": ["A charged defect's binding here includes the electrostatic potential of a charged line, which depends on the distance to the other core, and in a real crystal on its screening.", "Some of these results are doubtful; see the notes after them."], "charge": {"at_the_core": -1, "in_the_perfect_crystal": 1}, "binding_energy_eV": {"r²SCAN": 0.68, "HSE06": 0.41, "dielectric-dependent r²SCAN hybrid": 0.63}, "by_charge": {"+3": {"r²SCAN at the core": "changes the other dislocation's bonds, probably by passing carriers to it", "r²SCAN in the perfect crystal": "leaves holes in a band"}, "+1": {"r²SCAN at the core": "4 As + 6 Al at 2.48–2.96 Å, 0.0 μB", "r²SCAN in the perfect crystal": "4 As + 6 Al at 2.48–2.91 Å, 0.0 μB", "binding_eV": {"r²SCAN": -0.14, "HSE06": -0.15}}, "0": {"r²SCAN at the core": "4 As + 3 Al at 2.46–3.05 Å, 1.0 μB", "r²SCAN in the perfect crystal": "leaves electrons in a band"}, "−1": {"r²SCAN at the core": "4 As + 3 Al at 2.38–2.96 Å, 0.0 μB", "r²SCAN in the perfect crystal": "leaves electrons in a band"}, "−2": {"r²SCAN at the core": "4 As + 2 Al at 2.41–2.98 Å, 1.0 μB", "r²SCAN in the perfect crystal": "not calculated"}, "−3": {"r²SCAN at the core": "4 As + 2 Al at 2.39–2.93 Å, 0.0 μB", "r²SCAN in the perfect crystal": "not calculated"}}, "charge_levels": {"about": "Transitions between the charges that count, in eV above the perfect crystal's valence edge, so with no shallow, hydrogen-like ones. HSE06 has only the charges that r²SCAN makes stable, or nearly so, in or near its gap, at the core or in the crystal. The core's are given only within the window in which the clean core stays neutral, as judged by the clean array's bands and by opening a bond to trap two carriers. Here it's narrowed by a deeper trap, which separate runs found by relaxing a guest's charged form without the guest.", "r²SCAN": {"crystal's_gap": 1.81, "in_the_perfect_crystal": "none found", "window": [0.78, 0.96], "at_the_core": "none found", "binding_eV_with_the_Fermi_level_at_the_window's_ends": [0.43]}, "HSE06": {"crystal's_gap": 2.09, "in_the_perfect_crystal": "none found", "window": [0.77, 1.23], "at_the_core": {"−1/−3": 1.2}, "binding_eV_with_the_Fermi_level_at_the_window's_ends": [-0.14]}}, "by_place": {"about": "r²SCAN's binding at each unlike place that it relaxed, with the charge +1 there and in the perfect crystal. It leaves out 3 where the defect didn't hold that charge or the other dislocation changed, which may be lower.", "columns": ["x from the core's middle (Å)", "y", "the clean site's volume (% over the crystal's)", "nearest atoms", "binding (eV)"], "rows": [[-3.3, 5.5, 2.0, "4 As + 6 Al at 2.48–2.96 Å", -0.14], [-2.0, 2.0, 4.5, "5 As + 5 Al at 2.57–3.19 Å", -0.14], [-5.8, 2.2, 2.1, "4 As + 6 Al at 2.47–3.00 Å", -0.17], [-1.0, -4.5, -3.4, "4 As + 6 Al at 2.43–3.00 Å", -0.24], [-1.0, -4.5, -3.5, "4 As + 5 Al at 2.42–2.91 Å", -0.29], [1.5, 1.9, 4.3, "4 As + 6 Al at 2.59–3.19 Å", -0.31]]}, "structures_in_r²SCAN": {"about": "Of the main states. Atoms are given in Å from the guest, with z along the line, and at the core y normal to {111}. The crystal's nearest neighbours are 2.46 Å apart. An interstitial's clean site is the six nearest atoms of the clean cell. A Löwdin charge depends on its basis, and suits only a comparison of the two places.", "clean_core": {"period_ang": 8.03, "in_8.03_ang_of_line": {"rings_of_3_4_5_or_7_atoms": {"5": 4, "7": 8}, "atoms_without_their_four_usual_neighbours": {"As bonded to 3 Al and 1 As": 4}}, "shortest_and_longest_bonds_ang": {"Al–As": [2.39, 2.56], "As–As": [2.51, 2.51]}, "least_and_greatest_bond_angle_deg": [94, 133]}, "at_the_core": {"ang_from_the_core's_middle": 2.4, "side": "away from the extra half-plane (stretched)", "clean_site's_Voronoi_volume_percent_over_the_crystal's": 2.7, "electron's_potential_energy_at_the_clean_site_over_the_far_atoms'_eV": -0.63, "nearest_atoms": "4 As + 3 Al at 2.38–2.96 Å", "host_atoms_that_moved_over_0.3_bonds": 5, "Lowdin_charge_e": 0.72, "moment_added_to_the_cell_muB": 0.0, "charge_correction_eV": 0.07, "atoms": ["Li 0.00 0.00 0.00", "As -1.43 -1.75 -0.74", "As 1.45 -1.67 1.07", "As 1.88 1.59 -0.89", "As -1.79 1.57 1.21", "Al 0.70 2.45 1.21", "Al 2.61 -0.88 -0.92", "Al -2.51 -0.89 1.28", "Al -2.46 -0.80 -2.67", "As -1.89 1.64 -2.79", "Al 0.53 2.41 -2.85", "Al -3.02 2.48 -0.78", "Al 2.52 -0.78 3.01", "As 1.96 1.67 3.18"]}, "in_the_perfect_crystal": {"nearest_atoms": "4 As + 6 Al at 2.48–2.91 Å", "host_atoms_that_moved_over_0.3_bonds": 0, "Lowdin_charge_e": 0.75, "moment_added_to_the_cell_muB": 0.0, "charge_correction_eV": 0.07, "atoms": ["Li 0.00 0.00 0.00", "As 0.00 -2.48 0.00", "As -1.17 0.83 -2.03", "As 2.34 0.83 0.00", "As -1.17 0.83 2.03", "Al 2.37 -1.68 0.00", "Al -1.19 -1.68 -2.05", "Al 1.19 1.68 -2.05", "Al -1.19 -1.68 2.06", "Al 1.19 1.68 2.06", "Al -2.38 1.68 0.00"]}}, "notes_on_the_results": {"doubts": ["Atoms over two bonds from the defect moved by up to 1.3 Å, so the core has shifted or been rebuilt, and the value holds for one defect in each 16 Å of line."]}, "run_times": ["r²SCAN relaxation of the host alone in the dipole's cell, with a search for lower electronic states, in our DFT code (576 atoms): 30 s on one H100.", "a search of a defect's sites and shapes, with the learned potential PET-MAD, 2 runs (576 atoms): 312 to 437 s each on 16 vCPUs (AMD EPYC 9755).", "r²SCAN relaxation of the defect in the dipole's cell, with a search for lower electronic states, in our DFT code, 49 runs (577 atoms): 29 to 249 s each on one H100.", "relaxations with a learned potential, and not DFT, 14 runs (577 atoms): 5 to 25 s each on one shared H100.", "r²SCAN relaxation of the host after the guest has left, in the dipole's cell, with a search for lower electronic states, in our DFT code, 6 runs (576 atoms): 42 to 214 s each on one H100.", "HSE06 single point of the defect in the dipole's cell, with a search for lower electronic states, in our DFT code, 4 runs (577 atoms): 49 to 57 s each on one H100.", "HSE06 single point of the host alone in the dipole's cell, with a search for lower electronic states, in our DFT code (576 atoms): 49 s on one H100.", "r²SCAN relaxation of carriers that the clean core traps, in the dipole's cell, with a search for lower electronic states, in our DFT code, 2 runs (576 atoms): 32 to 213 s each on one H100.", "HSE06 single point of carriers that the clean core traps, in the dipole's cell, with a search for lower electronic states, in our DFT code (576 atoms): 50 s on one H100.", "dielectric-dependent r²SCAN hybrid single point of the defect in the dipole's cell, with a search for lower electronic states, in our DFT code (577 atoms): 71 s on one H100.", "dielectric-dependent r²SCAN hybrid single point of the host alone in the dipole's cell, with a search for lower electronic states, in our DFT code (576 atoms): 77 s on one H100.", "r²SCAN relaxation of the host alone in the perfect supercell, with a search for lower electronic states, in our DFT code (576 atoms): 24 s on one H100.", "r²SCAN relaxation of the defect in the perfect supercell, with a search for lower electronic states, in our DFT code, 6 runs (577 atoms): 27 to 68 s each on one H100.", "HSE06 single point of the defect in the perfect supercell, with a search for lower electronic states, in our DFT code (577 atoms): 50 s on one H100.", "HSE06 single point of the host alone in the perfect supercell, with a search for lower electronic states, in our DFT code (576 atoms): 50 s on one H100.", "dielectric-dependent r²SCAN hybrid single point of the defect in the perfect supercell, with a search for lower electronic states, in our DFT code (577 atoms): 70 s on one H100.", "dielectric-dependent r²SCAN hybrid single point of the host alone in the perfect supercell, with a search for lower electronic states, in our DFT code (576 atoms): 72 s on one H100."]}